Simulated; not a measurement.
{"formula": "Sr3PdAl3Si2", "space_group": "P-62m", "property": "orbital make-up of the electronic states", "method": {"name": "r²SCAN, with Löwdin's projections of the states", "program": "our DFT code", "known_error": "In our tests on 61 crystals, our DFT code and VASP agreed within 0.05 eV on a centre and 1 point on a share nine times in ten, but another choice of orbitals often changes a share by 10 to 60% of itself, and typically moves a centre by 0.1 eV, or by 0.3 for an early metal's d and 0.7 for a metal's p."}, "notes": ["Our DFT code projects the states on free atoms' orbitals, made orthogonal by Löwdin's method, and our own script averages over energy, so counts and shares are approximate.", "A shell's centre is the mean energy of the middle 80% of its filled states, over all its element's atoms, and its marks are the means around their 10% and 90% points. Its count includes its share of the bonds, so a formally empty shell has one too.", "Energies are from the Fermi level, and states are counted down to −12 eV, or −17 for Al 3p and Si 3p. A shell may have gaps between its marks, so its centre is a mean and needn't be a level. Weight in a distant band can pull a mark far out, and the centre too.", "Densities of states are of both spins, and are converged to about 5%, except beside narrow peaks and in dips. Those at the Fermi level are averaged over about 0.1 eV, so beside a steep edge they take in its tail.", "The rest of the states lies in shells that aren't named, such as most elements' outer s, or in no orbital, as between the atoms. Most metals' empty p shells aren't projected on, so their neighbours' counts and shares take in part of that weight.", "The empty d shell of Sr is projected on for the shares, and not for the counts.", "The d shell of Sr is wide enough to take in part of the neighbours' states, so its weight at the Fermi level can be too high."], "structure": {"cell": {"a": 7.139, "c": 4.613}, "sites": [["Sr", "3f", 0.4238, 0, 0], ["Pd", "1a", 0, 0, 0], ["Al", "3g", 0.7704, 0, 0.5], ["Si", "2d", "1/3", "2/3", 0.5]], "relaxed_in": "r²SCAN", "starting_structure": "a calculated one from the Alexandria database"}, "values": {"filled_shells": {"Pd 4d": {"electrons_per_atom": 9.4, "centre_eV": -3.11, "lower_mark_eV": -4.1, "upper_mark_eV": -2.3}, "Al 3p": {"electrons_per_atom": 2.4, "centre_eV": -2.59, "lower_mark_eV": -6.8, "upper_mark_eV": -0.3}, "Si 3p": {"electrons_per_atom": 3.5, "centre_eV": -1.75, "lower_mark_eV": -4.2, "upper_mark_eV": -0.5}}, "states_at_the_fermi_level_per_eV_per_atom": 0.4, "mean_states_per_eV_per_atom_in_ranges_from_the_fermi_level": {"−1.5 to 0 eV": 0.56, "−0.3 to 0 eV": 0.59, "0 to 0.3 eV": 0.26, "0 to 1.5 eV": 0.31}, "shares_at_the_fermi_level_percent": {"Al 3p": 37, "Sr 4d": 27, "Si 3p": 19, "Pd 4d": 4, "the rest": 12}, "states_at_the_fermi_level_per_eV_per_atom_of_its_element": {"Sr 4d": 0.32, "Pd 4d": 0.13, "Al 3p": 0.45, "Si 3p": 0.35}}, "ground_state": {"method": "r²SCAN", "program": "our DFT code", "energy_above_hull_meV_per_atom": 116, "magnetic_order": "none"}, "notes_on_the_results": {"notes": ["Within 1.5 eV of the Fermi level the density of states, per eV and atom and averaged over about 0.1 eV, is highest (0.91) at −1.05 eV. It stays above half of that from −1.33 to −0.73 eV. Within 1.5 eV of the Fermi level it is lowest (0.13) at +0.40 eV."]}, "run_times": {"this_property": ["Our DFT code, r²SCAN single point with density of states, 2 runs (9 atoms, 288 k-points, 1,694-point k-mesh for the density of states): 13 to 20 s each on 16 vCPUs.", "Of these, the runs added for the analysis of the shells (methods run: r²SCAN) used 5.3 vCPU-minutes.", "Of these, the runs added for the analysis of the Fermi level (methods run: r²SCAN) used 3.5 vCPU-minutes.", "A calculation may also rest on runs that weren't added for it."]}}